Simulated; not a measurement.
{"formula": "LaY2P3", "space_group": "Immm", "property": "Bader charges", "method": {"name": "r²SCAN, with Bader's analysis of the density", "program": "our DFT code", "known_error": "In our tests on over 100 crystals, our DFT code's and VASP's mean charges of an element differed by 0.01 e in the median, and by about 0.3 e at most, in perchlorates, where our DFT code's match a calculation with all the electrons."}, "notes": ["A Bader charge is not an oxidation state: in a salt it's usually smaller, and in an alloy it also counts how the atoms share the space.", "Our own script averages the atoms' charges, and gives any maximum of the density on a bond between two like atoms of a non-metal or metalloid to those atoms.", "Electrons between the atoms, as in an electride, count as an atom's unless the density has a maximum there."], "values": {"mean_charges_e": {"La": 1.7, "Y": 1.87, "P": -1.81}, "mean_basin_volumes_Å3": {"La": 21.2, "Y": 15.6, "P": 31.8}}, "structure": {"cell": {"a": 4.106, "b": 5.834, "c": 12.337}, "sites": [["La", "2a", 0, 0, 0], ["Y", "4i", 0, 0, 0.3339], ["P", "2d", 0.5, 0, 0.5], ["P", "4j", 0.5, 0, 0.1743]], "relaxed_in": "r²SCAN", "starting_structure": "a calculated one from the Alexandria database"}, "ground_state": {"method": "r²SCAN", "program": "our DFT code", "energy_above_hull_meV_per_atom": 27, "magnetic_order": "none"}, "run_times": {"this_property": ["Our DFT code, r²SCAN single point with Bader charges (6 atoms, 576 k-points): 21 s on 4 vCPUs (Intel Xeon)."]}}